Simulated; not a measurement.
{"formula": "NbTe4", "space_group": "P4/mcc", "property": "phonon-limited electrical resistivity", "method": {"name": "An attempt at harmonic phonons and their coupling to the electrons by linear response in r²SCAN, without spin–orbit coupling", "program": "dft", "known_error": "In our tests, several metals that have been made had an imaginary phonon in PBEsol, and of the 48 that didn't, three had one in r²SCAN."}, "notes": ["The second relaxation and the linear response have no dispersion forces.", "The remaining notes are on the crystal's structure and ground state.", "A real form can lie above another if it is made at high pressure or temperature. DFT can also misrank two forms, as r²SCAN puts rutile above anatase, and hcp Co above bcc."], "structure": {"cell": {"a": 6.54, "c": 6.884}, "sites": [["Nb", "2a", 0, 0, 0.25], ["Te", "8m", 0.1424, 0.3258, 0]], "relaxed_in": "r²SCAN+rVV10", "starting_structure": "a calculated one from the Materials Project"}, "values": {"resistivity_300K_microohm_cm": null}, "ground_state": {"method": "r²SCAN+rVV10", "program": "dft", "energy_above_hull_meV_per_atom": 18, "magnetic_order": "none"}, "notes_on_the_results": {"notes": ["No value is given. In r²SCAN it has an imaginary harmonic phonon, of 6.8i meV at q = (0.5, 0, 0.5) in the reciprocal axes of the cell that is given. The crystal may distort, or be held by its atoms' own motion, or the functional may be wrong. Over the two modes of that frequency, Nb has 69% of the atoms' mean square displacement and Te 31%. That displacement is 82% along c and 18% in the plane of a and b. Of the mean square motion between Nb and its nearest neighbours (Te), 17% is along the bonds and the rest across them. The run stops at the first phonon past about 2.5i meV, so any that it hadn't reached may be more strongly imaginary. For the linear response, the crystal was first relaxed again in r²SCAN, where its volume is 2.6% larger.", "The remaining notes are on the crystal's structure and ground state.", "The crystal lies 18 meV per atom above another structure of this formula, one from the Materials Project in space group P4/ncc."]}, "run_times": {"this_property": ["r²SCAN single point, 2 runs (10 atoms): 7 s (36 k-points) and 21 s (288 k-points) on 4 vCPUs (AMD EPYC).", "r²SCAN relaxation (10 atoms, 128 k-points, 5 steps): 14 s on 16 vCPUs (AMD EPYC).", "r²SCAN DFPT electron–phonon coupling with its ground state, Boltzmann resistivity and Eliashberg equations, stopped early after an imaginary phonon (10 atoms, 108 k-points, 4-point q-mesh): 10 min on 60 vCPUs (Intel Xeon).", "Together these used 10 vCPU-hours."]}}